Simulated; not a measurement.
{"formula": "NaPtUSe3", "space_group": "Cmcm", "property": "band gap", "method": {"name": "HSE06, without phonons or spin–orbit coupling", "program": "dft", "known_error": "In our tests HSE06 left no gap in two magnets that are measured to have one of about 1 eV or more."}, "notes": ["The calculation keeps the crystal's symmetry, so it could miss a gap that needs orbitals or charges to order, or atoms to pair.", "Spin–orbit coupling, which is left out, can open a gap in a partly filled 4d or 5d shell.", "The remaining notes are on the crystal's structure and ground state.", "A partly filled 5f shell has several states in r²SCAN, and a calculation can end in one that is up to 0.1 eV per atom above the lowest, with another gap and another ranking of the magnetic orders.", "The ground state's moments on uranium are the spins alone, without the orbital moments that spin–orbit coupling brings. The real moments on uranium, and their order, may be quite different, or they may vanish.", "r²SCAN puts the filled 5f levels of uranium too high and the empty ones too low, which can close a gap.", "r²SCAN can give a metal moments that are too large, or that the real one lacks, and can choose the wrong order."], "caution": "The crystal's structure or ground state is in some doubt; see the notes after the results.", "values": {"band_gap_eV": 0.0}, "structure": {"cell": {"a": 3.921, "b": 14.133, "c": 10.486}, "sites": [["Na", "4c", 0, 0.2318, 0.25], ["Pt", "4c", 0, 0.525, 0.25], ["U", "4a", 0, 0, 0], ["Se", "4c", 0, 0.9151, 0.25], ["Se", "8f", 0, 0.3607, 0.5632]], "relaxed_in": "r²SCAN", "starting_structure": "a calculated one from the Alexandria database"}, "ground_state": {"method": "r²SCAN", "program": "dft", "energy_above_hull_meV_per_atom": 87, "band_gap_eV": 0.0, "band_gap_with_spin_orbit_eV": 0.0, "magnetic_order": "antiferromagnetic", "kind_of_order_is_decided_in_this_method": false}, "notes_on_the_results": {"notes": ["The remaining notes are on the crystal's structure and ground state.", "The magnetic order is undecided, since the lowest states are too close to rank with confidence."]}, "run_times": {"this_property": ["HSE06 single point with band energies, 2 runs (24 atoms, 32 k-points, bands at 6 k-points, spin-polarised): 70 to 79 min each on 32 vCPUs (Intel Xeon).", "PBEsol+U single point, 3 runs (24 atoms, 6 k-points, spin-polarised): 31 s to 7.3 min each on 4 vCPUs (Intel Xeon), summing to 8.8 min.", "PBEsol+U search for the lowest filling of the orbitals (24 atoms, 6 k-points, spin-polarised, light settings): 16 min on 4 vCPUs (Intel Xeon).", "Together these used 81 vCPU-hours."]}}